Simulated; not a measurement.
{"formula": "Ra2LaCu2TaO8", "space_group": "P4/mmm", "property": "relaxed structure and formation energy", "method": {"name": "r²SCAN+U (U = 3 eV on Cu)", "program": "dft", "known_error": "On oxides, oxysalts and halides of mono- and divalent Cu in our tests, each left out of the fit of its elements' energies, it missed measured formation enthalpies by 0.02 eV per atom on average."}, "notes": ["A learned potential took the relaxation's first steps, and DFT finished it. No distortion of lower symmetry was looked for, except any that an order of spins or orbitals brings, so the crystal may be unstable against one.", "The values with spin–orbit coupling rest on a further run, with no atom moved and the spins started along c. All the others leave it out.", "The hull is built from a list of measured and predicted phases of these elements, in the same method. Most of those were relaxed by a learned potential and then loosely by DFT, which in a few left the potential's cell as it was.", "The energies of the metals with a U, and of O₂, F₂ and Cl₂, each have a shift that is fitted to measured formation enthalpies.", "A label such as O1 counts that element's sites, in the structure's order.", "Our list of phases has no other structure of this formula, so none was compared.", "Nearly all the compounds of Ra from which the hull is built are copies of like elements' compounds, so a missing competing phase is likelier than usual.", "Radium has no stable isotope, so this crystal is radioactive.", "Its gap is called direct or indirect in the zone of the magnetic cell, which is twice as large as the crystal's primitive cell and folds its bands.", "In our tests on ten oxides and oxychlorides of divalent Cu, the gap in r²SCAN with a U missed measured ones by 0.4 eV on average, and was from 1.0 too narrow to 0.4 too wide.", "r²SCAN+U can choose the wrong magnetic order, or give one to a crystal that really has none."], "caution": "Some of these results are doubtful; see the notes after them.", "values": {"formation_energy_eV_per_atom": -2.669, "energy_above_hull_meV_per_atom": 0, "band_gap_eV": 1.06, "gap_is_direct": false, "least_direct_gap_eV": 1.47, "density_g_per_cm3": 8.64, "volume_Å3_per_atom": 14.1, "magnetic_order": "antiferromagnetic", "kind_of_order_is_decided_in_this_method": true, "net_moment_μB_per_formula_unit": 0.0, "formation_energy_with_spin_orbit_eV_per_atom": -2.667, "band_gap_with_spin_orbit_eV": 1.05, "dimensions_of_bonding": 3, "is_polar": false, "nearest_neighbours_Å": {"Ta–O": 1.96, "Cu–O": 2.01, "La–O": 2.53, "Ra–O": 2.86}, "neighbours": {"Ra": "12 O (4 at 2.86, 4 at 2.99 and 4 at 3.12 Å) [RaO₁₂ cuboctahedron]", "La": "8 O at 2.53 Å [LaO₈ cube]", "Cu": "5 O (4 at 2.01 and 1 at 2.45 Å) [CuO₅ square pyramid]", "Ta": "6 O (2 at 1.96 and 4 at 2.00 Å) [TaO₆ octahedron]", "O1": "2 Ta at 2.00 Å (180° apart) and 4 Ra at 3.12 Å", "O2": "1 Ta at 1.96 Å, 1 Cu at 2.45 Å (Ta–O–Cu 180°) and 4 Ra at 2.86 Å", "O3": "2 Cu at 2.01 Å (169° apart), 2 La at 2.53 Å and 2 Ra at 2.99 Å"}, "shortest_distances_of_other_pairs_Å": {"La–Cu": 3.33, "Ra–Cu": 3.48, "Cu–Cu": 3.51, "Ra–Ta": 3.71, "Ra–La": 3.78, "Ra–Ra": 4.0, "La–La": 4.0, "Ta–Ta": 4.0}, "lowest_mixture_of_other_formulas": [{"formula": "Ra2LaTaO6", "space_group": "R-3", "share_of_atoms": 0.714, "formation_energy_eV_per_atom": -3.409, "structure_is_by_analogy": true}, {"formula": "CuO", "space_group": "C2/c", "share_of_atoms": 0.286, "formation_energy_eV_per_atom": -0.813, "structure_is_from": "the Materials Project"}], "energy_above_that_mixture_meV_per_atom": -2}, "structure": {"cell": {"a": 4, "c": 12.341}, "sites": [["Ra", "2g", 0, 0, 0.3059], ["La", "1a", 0, 0, 0], ["Cu", "2h", 0.5, 0.5, 0.1421], ["Ta", "1d", 0.5, 0.5, 0.5], ["O", "2e", 0, 0.5, 0.5], ["O", "2h", 0.5, 0.5, 0.3408], ["O", "4i", 0, 0.5, 0.126]], "relaxed_in": "r²SCAN+U (U = 3 eV on Cu)", "before_relaxation": {"source": "a guess, made by putting other elements into another crystal's structure, with its cell estimated from like compounds, by learned potentials and a fit to DFT's volumes", "space_group": "P4/mmm", "cell": {"a": 3.989, "c": 12.616}, "sites": [["Ra", "2g", 0, 0, 0.2971], ["La", "1a", 0, 0, 0], ["Cu", "2h", 0.5, 0.5, 0.13], ["Ta", "1d", 0.5, 0.5, 0.5], ["O", "2e", 0, 0.5, 0.5], ["O", "2h", 0.5, 0.5, 0.3444], ["O", "4i", 0, 0.5, 0.1246]]}}, "notes_on_the_results": {"notes": ["Through its 12 O, Ra shares faces with 5 Ra, 1 La, 4 Cu and 4 Ta, and corners with 8 Ra and 4 La. Through its 8 O, La shares faces with 2 Ra, edges with 4 La and 8 Cu, and corners with 8 Ra. Through its 5 O, Cu shares faces with 4 Ra, edges with 4 La, and corners with 4 Cu (Cu–O–Cu 169°) and 1 Ta. Through its 6 O, Ta shares faces with 8 Ra, and corners with 2 Cu and 4 Ta (Ta–O–Ta 180°).", "The formation energy is relative to bcc Ra, double hcp La, Cu's fitted energy, bcc Ta and O₂'s fitted energy.", "The relaxed crystal is itself among the listed phases, one built by analogy with a form of Ba₂LaCu₂TaO₈.", "Occupations of the d shells' natural orbitals, out of 1 for each spin, with U = 3 eV on Cu: Cu, majority 1.00 × 3, 0.98 × 2 and minority 1.00 × 3, 0.98, 0.43.", "The electrons with a U may settle in several states, and this is the lowest that a search found in this cell."]}, "run_times": {"relaxation_and_ground_state": ["The learned potential PET-MAD, first guess at the structure, which DFT may not use (14 atoms): 14 s on 4 vCPUs (AMD EPYC).", "r²SCAN+U single point, 15 runs: from 24 s (14 atoms, 100 k-points, light settings) to 67 s (28 atoms, 25 k-points, spin-polarised, light settings) on 4 vCPUs (Intel Xeon), summing to 12 min.", "r²SCAN+U single point, 10 runs (spin-polarised): from 32 s (28 atoms, 75 k-points, light settings) to 53 s (28 atoms, 100 k-points) on 16 vCPUs (Intel Xeon), summing to 6.9 min.", "r²SCAN+U search for the lowest filling of the orbitals, 3 runs (spin-polarised, light settings): from 15 s to 2.0 min (both of those: 14 atoms, 16 k-points) on 4 vCPUs (Intel Xeon), summing to 3.1 min.", "r²SCAN+U relaxation, with its SCF unconverged (14 atoms, 196 k-points, spin-polarised, 3 steps): 76 s on 16 vCPUs (AMD EPYC).", "r²SCAN+U relaxation, 3 runs (spin-polarised): from 1.8 min (14 atoms, 196 k-points, 7 steps) to 14 min (14 atoms, 196 k-points, 10 steps) on 16 vCPUs (Intel Xeon), summing to 19 min.", "r²SCAN+U single point with band energies, 3 runs (28 atoms, spin-polarised): from 32 s (25 k-points, bands at 11 k-points) to 75 s (100 k-points, bands at 19 k-points) on 16 vCPUs (Intel Xeon), summing to 2.8 min.", "r²SCAN+U+SOC single point with band energies (28 atoms, 25 k-points, bands at 11 k-points): 3.9 min on 16 vCPUs (Intel Xeon).", "Together these used 10 vCPU-hours."]}}